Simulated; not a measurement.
{"material": "Sb₂Te₂Se on ZrNBr", "family": "stacked monolayers of unlike semiconductors", "design": {"first": "ZrNBr", "second": "Sb2Te2Se"}, "what": "The band offsets of one monolayer on another. The barrier for an electron is the second sheet's conduction edge less the first's, and for a hole the first's valence edge less the second's. Where a sheet's two faces are of different elements, the one named last faces the other sheet. A polar sheet's free structure may be given either way up. No sheet's stability was tested. Structures are Cartesian, in Å.", "method": "Each free sheet is relaxed in r²SCAN+rVV10 within its structure type, after a rough relaxation in PBEsol. Its band edges against the vacuum are HSE06's, with r²SCAN's shift by spin–orbit coupling. A slightly strained common cell, relaxed in r²SCAN+rVV10, adds the dipole that joining makes. It stands for a twisted or incommensurate stack, on which the spacing and binding depend. The sheets' mixing of states and screening of each other are left out, as are excitons, and an alloy is one ordered cell. All is in VASP, without spin polarisation.", "check_against_measurements": {"summary": "No barrier for electrons was scored against a measurement in this family. Five between dichalcogenides of Mo, W or Pt were missed by 0.07 eV on average (Baranowski 2017, Li 2021, Catanzaro 2023, Zhao 2024, Zhang 2025). The one that was found for another sheet, from MoS₂ into BN, is converted from two measurements for holes that disagree (Xing 2020, Huberich 2026), and the calculation is 1.3 eV under their mean. The barrier for holes failed its check, mostly through doubtful measurements that it missed by up to 2.8 eV, as from WSe₂ into SnS₂ (Zribi 2019). It was 0.4 to 0.5 eV too small into BN from three dichalcogenides (Ulstrup 2019, Sushko 2020, Magorrian 2022), and 0.4 too large from MoSe₂ into PbI₂ (Xiao 2020). From WS₂ into GaS it is 0.97 eV, against 0.58 for stoichiometric GaS and 0.92 for a sulphur-poor film (Lu 2021). The least change below is a guess from those misses. No binding energy was checked.", "properties": {"barrier for electrons": {"bar": "unchecked", "least_change_taken_as_resolved": "0.6 eV"}}, "failed": {"barrier for holes": "an error in a change of 1.12 eV, against a bar of 0.35 and 1.07 for predicting no change, mostly through three doubtful measurements among nine"}}, "caution": "Some of these results are doubtful; see the notes after them.", "first": {"name": "ZrNBr", "formula": "ZrNBr", "structure_type": "like β-ZrNCl", "edges_against_the_facing_vacuum_eV": {"r2SCAN": {"valence": -6.582, "conduction": -4.626}, "HSE06": {"valence": -6.989, "conduction": -4.391}, "HSE06_with_spin_orbit_shift": {"valence": -6.968, "conduction": -4.389}}, "edges_in_this_cell's_zone": ["0.15 Å⁻¹ from Γ", "K"], "gap_eV": 2.579, "least_direct_gap_eV": 3.064, "vacuum_rise_from_far_to_facing_side_eV": -0.0, "before_relaxing": {"symbols": ["Br", "Zr", "N", "N", "Zr", "Br"], "cell": [[3.62, 0.0, 0.0], [-1.81, 3.135012, 0.0], [0.0, 0.0, 20.678366]], "positions": [[1.81, 1.045004, 7.0], [0.0, 0.0, 9.039183], [-0.0, 2.090008, 9.489183], [0.0, 0.0, 11.189183], [-0.0, 2.090008, 11.639183], [1.81, 1.045004, 13.678366]]}, "relaxed": {"symbols": ["Br", "Zr", "N", "N", "Zr", "Br"], "cell": [[3.643729, 0.0, 0.0], [-1.821864, 3.155562, 0.0], [0.0, 0.0, 20.557215]], "positions": [[1.821864, 1.051854, 7.0], [0.0, -0.0, 8.977796], [0.0, 2.103708, 9.415787], [0.0, -0.0, 11.141428], [0.0, 2.103708, 11.579419], [1.821864, 1.051854, 13.557215]]}}, "second": {"name": "Sb2Te2Se", "formula": "Sb2Te2Se", "structure_type": "five planes, like Bi₂Te₃", "edges_against_the_facing_vacuum_eV": {"r2SCAN": {"valence": -5.104, "conduction": -4.239}, "HSE06": {"valence": -5.261, "conduction": -4.224}, "HSE06_with_spin_orbit_shift": {"valence": -5.204, "conduction": -4.442}}, "edges_in_this_cell's_zone": ["0.13 Å⁻¹ from Γ", "Γ"], "gap_eV": 0.762, "least_direct_gap_eV": 0.949, "vacuum_rise_from_far_to_facing_side_eV": 0.0, "before_relaxing": {"symbols": ["Te", "Sb", "Se", "Sb", "Te"], "cell": [[4.245, 0.0, 0.0], [-2.1225, 3.676278, 0.0], [0.0, 0.0, 18.845763]], "positions": [[0.0, 0.0, 7.0], [0.0, 2.450852, 8.415], [2.1225, 1.225426, 9.422881], [0.0, 0.0, 10.430763], [0.0, 2.450852, 11.845763]]}, "relaxed": {"symbols": ["Te", "Sb", "Se", "Sb", "Te"], "cell": [[4.186684, 0.0, 0.0], [-2.093342, 3.625775, 0.0], [0.0, 0.0, 21.052656]], "positions": [[0.0, 0.0, 7.0], [0.0, 2.417183, 8.733736], [2.093342, 1.208592, 10.526328], [-0.0, 0.0, 12.31892], [0.0, 2.417183, 14.052656]]}}, "alignment": "type I, with both carriers lowest in Sb₂Te₂Se", "barriers_from_first_into_second_eV": {"electron": -0.024, "hole": -1.794}, "stack": {"principal_strains": [[-0.0025, -0.0025], [0.0025, 0.0025]], "spacing_A": 3.658, "rigid_binding_meV_per_A2": 13.5, "rise_of_second_sheet_by_the_dipole_eV": 0.03, "before_relaxing": {"symbols": ["Br", "Zr", "N", "N", "Zr", "Br", "Br", "Zr", "N", "N", "Zr", "Br", "Br", "Zr", "N", "N", "Zr", "Br", "Br", "Zr", "N", "N", "Zr", "Br", "Te", "Sb", "Se", "Sb", "Te", "Te", "Sb", "Se", "Sb", "Te", "Te", "Sb", "Se", "Sb", "Te"], "cell": [[7.269526, 0.0, 0.0], [-3.634762, 6.295594, 0.0], [0.0, 0.0, 31.074871]], "positions": [[1.817381, 1.049266, 7.0], [0.0, 0.0, 8.977796], [-0.0, 2.098531, 9.415787], [0.0, 0.0, 11.141428], [-0.0, 2.098531, 11.579419], [1.817381, 1.049266, 13.557215], [-0.0, 4.197063, 7.0], [-1.817381, 3.147797, 8.977796], [-1.817381, 5.246329, 9.415787], [-1.817381, 3.147797, 11.141428], [-1.817381, 5.246329, 11.579419], [-0.0, 4.197063, 13.557215], [5.452144, 1.049266, 7.0], [3.634763, 0.0, 8.977796], [3.634763, 2.098531, 9.415787], [3.634763, 0.0, 11.141428], [3.634763, 2.098531, 11.579419], [5.452144, 1.049266, 13.557215], [3.634763, 4.197063, 7.0], [1.817382, 3.147797, 8.977796], [1.817382, 5.246329, 9.415787], [1.817382, 3.147797, 11.141428], [1.817382, 5.246329, 11.579419], [3.634763, 4.197063, 13.557215], [3.944763, 2.268531, 24.074871], [2.733175, 0.17, 22.341135], [1.521588, 2.268531, 20.548543], [3.944763, 2.268531, 18.755951], [2.733175, 0.17, 17.022215], [0.31, 4.367063, 24.074871], [-0.901587, 2.268532, 22.341135], [-2.113175, 4.367063, 20.548543], [0.31, 4.367063, 18.755951], [-0.901587, 2.268532, 17.022215], [0.31, 0.17, 24.074871], [2.733176, 4.367063, 22.341135], [5.15635, 0.17, 20.548543], [0.31, 0.17, 18.755951], [2.733176, 4.367063, 17.022215]]}, "relaxed": {"symbols": ["Br", "Zr", "N", "N", "Zr", "Br", "Br", "Zr", "N", "N", "Zr", "Br", "Br", "Zr", "N", "N", "Zr", "Br", "Br", "Zr", "N", "N", "Zr", "Br", "Te", "Sb", "Se", "Sb", "Te", "Te", "Sb", "Se", "Sb", "Te", "Te", "Sb", "Se", "Sb", "Te"], "cell": [[7.269526, 0.0, 0.0], [-3.634762, 6.295594, 0.0], [0.0, 0.0, 31.273521]], "positions": [[1.817576, 1.049155, 7.000029], [3.3e-05, 6.1e-05, 8.979564], [0.000382, 2.098339, 9.419793], [-0.000203, 0.000186, 11.148256], [0.000295, 2.098384, 11.588696], [1.812727, 1.053512, 13.568633], [0.000119, 4.196994, 7.000076], [-1.816992, 3.147639, 8.979573], [-1.817452, 5.246159, 9.419945], [-1.816169, 3.147278, 11.148133], [-1.817392, 5.246077, 11.588034], [0.00121, 4.19784, 13.578612], [5.452276, 1.049246, 7.000073], [3.634907, -0.000168, 8.97961], [3.634899, 2.098556, 9.420024], [3.634598, -0.000347, 11.148284], [3.634937, 2.098497, 11.587529], [5.449637, 1.04503, 13.573008], [3.634824, 4.196985, 7.0], [1.817313, 3.147801, 8.979599], [1.817493, 5.246359, 9.419877], [1.817104, 3.148126, 11.148369], [1.81745, 5.246408, 11.588296], [3.641222, 4.196029, 13.562066], [3.944436, 2.268668, 24.272865], [2.732672, 0.170176, 22.545155], [1.522176, 2.267038, 20.752309], [3.945349, 2.267782, 18.961105], [2.737849, 0.165553, 17.227932], [0.309936, 4.367014, 24.273521], [-0.901613, 2.268671, 22.545017], [-2.115159, 4.367163, 20.751824], [0.310247, 4.367058, 18.958374], [-0.898627, 2.272174, 17.225446], [0.310103, 0.170034, 24.273348], [2.73368, 4.367086, 22.544934], [5.154682, 0.172755, 20.751676], [0.30928, 0.170257, 18.960362], [2.725642, 4.368338, 17.232426]]}}, "notes_on_the_results": {"warnings": ["One barrier is too near zero for this method to settle the type of alignment."]}, "run_times": ["r²SCAN+rVV10 relaxation of a free sheet in VASP, on 9×9 k-points (6 atoms): 498 s on 16 vCPUs (Intel Xeon).", "r²SCAN and HSE06 bands of a free sheet in VASP, on 18×18 k-points (6 atoms): 741 s on 16 vCPUs (Intel Xeon).", "r²SCAN bands of a free sheet with spin–orbit coupling in VASP, on 36×36 k-points (6 atoms): 809 s on 16 vCPUs (AMD EPYC).", "r²SCAN+rVV10 relaxation of a free sheet in VASP, on 8×8 k-points (5 atoms): 935 s on 16 vCPUs (AMD EPYC).", "r²SCAN and HSE06 bands of a free sheet in VASP, on 12×12 k-points (5 atoms): 254 s on 16 vCPUs (AMD EPYC).", "r²SCAN bands of a free sheet with spin–orbit coupling in VASP, on 24×24 k-points (5 atoms): 372 s on 16 vCPUs (AMD EPYC).", "r²SCAN+rVV10 search for the stack's spacing in VASP, on 3×3 k-points (39 atoms): 1,464 s on 16 vCPUs (AMD EPYC).", "r²SCAN+rVV10 relaxation of the stack in VASP, on 3×3 k-points (39 atoms): 1,012 s on 16 vCPUs (AMD EPYC).", "r²SCAN+rVV10 energy and dipole of the stack in VASP, on 3×3 k-points (39 atoms): 489 s on 16 vCPUs (Intel Xeon).", "r²SCAN+rVV10 energy and dipole of the stack's lower sheet in VASP, on 3×3 k-points (24 atoms): 419 s on 16 vCPUs (AMD EPYC).", "r²SCAN+rVV10 energy and dipole of the stack's upper sheet in VASP, on 3×3 k-points (15 atoms): 235 s on 16 vCPUs (Intel Xeon)."]}